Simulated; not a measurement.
{"formula": "Sr3Ti2O7", "space_group": "I4/mmm", "property": "point defect", "of": {"defect": "F on O's site", "site": ["O", "4e", 0, 0, 0.3064]}, "method": {"name": "HSE06 supercell at one k-point, with the atoms relaxed from where r²SCAN left them after a search in PBEsol, and corrected for its size, with r²SCAN's changes of energy in a larger supercell of 240 atoms", "program": "VASP 6.6.1, with our DFT code for the band gap and the permittivities, and pydefect 0.10.1 for the correction", "known_error": "Twenty donors' levels were 0.13 eV from measured ones on average, but the eight deeper than 0.1 eV were 0.3 off and the worst 1.2; those tests had no larger supercell and no relaxation in the hybrid."}, "notes": ["Only the nearest neighbours are listed, so longer bonds may be left out. An element's sites are numbered in the order in which the structure lists them.", "A shallow level's depth isn't the hybrid's own, since the model takes its mass and permittivity from the study in r²SCAN. In such a compound of Ti, HSE06's gap may be too wide as well as too narrow, and the levels' depths err with it.", "The remaining notes are on the crystal's structure and ground state.", "The gap in r²SCAN is typically 20 to 30% too narrow, by our tests."], "caution": "Some of these results are doubtful; see the notes after them.", "structure": {"cell": {"a": 3.902, "c": 20.343}, "sites": [["Sr", "2a", 0, 0, 0], ["Sr", "4e", 0, 0, 0.1843], ["Ti", "4e", 0, 0, 0.4024], ["O", "2b", 0, 0, 0.5], ["O", "4e", 0, 0, 0.3064], ["O", "8g", 0, 0.5, 0.0961]], "relaxed_in": "r²SCAN", "starting_structure": "a measured one from the Crystallography Open Database"}, "values": {"host_band_gap_eV": 3.46, "stable_charges": [1, 0], "transition_levels": [{"charges": "+1/0", "above_valence_band_eV": 3.46, "below_conduction_band_eV": 0.0, "kind": "shallow donor"}]}, "ground_state": {"method": "r²SCAN", "program": "our DFT code", "energy_above_hull_meV_per_atom": 0, "magnetic_order": "none"}, "notes_on_the_results": {"notes": ["Charges from +1 to −1 were calculated, in a supercell of 108 atoms whose images lie 11.7 Å apart. There, at one mean-value k-point, away from Γ, VASP relaxed 24 defect structures with PBEsol, and then, with r²SCAN, the best at each charge that the defect held. A relaxation stops, often at its first step in the second functional, once it is predicted to gain under 4 meV more in the first or 8 meV in the second, and that gain is counted. One that runs out of steps may have up to 50 meV left. The size correction (after Kumagai and Oba) uses a static permittivity of 28 to 183 by axis. Each of three sites of O had its own search through the charges. The numbers here are for the site O2, on which the defect costs least in r²SCAN, to within 0.05 eV, at a charge of +1.", "VASP then relaxed the perfect cell and two of the defect's structures in HSE06, on the same lattice. The perfect cell's atoms moved by up to 0.01 Å, which gained 0.03 eV, and the defect's structures were given the same moves beforehand. The valence-band top is the perfect cell's highest level, moved by r²SCAN's step from its k-point to the true top. The gap of 3.46 eV is HSE06's by our DFT code on r²SCAN's structure, plus the 0.02 eV by which relaxing widened it at the cell's k-point.", "With r²SCAN, VASP also relaxed the states that are stable or nearly so in a larger supercell, of 240 atoms whose images lie 15.3 Å apart, and corrected them likewise. That changed their energies by +0.02 eV at +1. HSE06 wasn't run in that cell, and its energies at those charges are given the same changes.", "As the Fermi level rises through the gap, the defect's charge goes from +1 to 0. (+1/0) is shallow: no deeper state of its electron was found, and a hydrogen-like model with a calculated band mass of 0.66 free-electron masses binds it by under 0.01 eV. No negative state was found to be stable in the gap.", "Counting from the valence-band top, the study from r²SCAN's energies, in HSE06's gap of 3.44 eV on r²SCAN's structure, has (+1/0) shallow, under 0.01 eV from the conduction-band bottom by a hydrogen-like model.", "At a charge of +1, it has 1 Ti at 2.32 Å, 5 Sr at 2.42 to 2.84 Å and 4 O at 2.82 Å, where O had 1 Ti at 1.94 Å, 5 Sr at 2.50 to 2.77 Å and 4 O at 2.77 Å.", "In HSE06 some of the charge is in a band at a charge of 0, so that state is left out.", "The defect's own relaxation in HSE06 gained 0.03 eV at +1.", "At a charge of −1 the extra electrons spread widely from each of the search's usual starting structures that settled in PBEsol, whose conduction band lies too low. So two distorted starting structures were relaxed again at a k-point where that band lies 0.59 eV higher. None gave a settled structure with those electrons localised in the gap. A DX centre isn't ruled out.", "The levels on the other sites are only for information, and are from r²SCAN's energies in the first supercell, counted from HSE06's valence-band top. On O1 it costs 0.03 eV more in mid-gap, and has (+1/0) shallow, under 0.01 eV from the conduction-band bottom by a hydrogen-like model. On O3 it costs 0.47 eV more in mid-gap, and has (+1/0) shallow, under 0.01 eV from the conduction-band bottom by a hydrogen-like model.", "These further numbers aren't settled. A state at a charge of 0 isn't counted, since some of the charge is in a band. If it is counted, then by HSE06's own states, at +1 and 0, (+1/0) lies 0.01 eV below the conduction-band bottom. The energy of so spread an electron depends on the cell. At its one k-point, the perfect crystal's lowest empty level lies 0.17 eV above the conduction-band bottom, and the electron gains up to 0.09 eV by exchange with itself."]}, "run_times": {"this_property": ["Our DFT code, r²SCAN single point (12 atoms, 64 k-points): 7 s on 4 vCPUs (AMD EPYC).", "Our DFT code, HSE06 single point with band energies (12 atoms, 64 k-points, bands at 4 k-points): 12 min on 16 vCPUs (AMD EPYC).", "Our DFT code, r²SCAN single point with band energies (12 atoms, 144 k-points, bands at 4 k-points): 9 s on 4 vCPUs (AMD EPYC).", "Our DFT code, r²SCAN DFPT Γ-point phonons, permittivity and Born charges with their ground state (12 atoms, 100 k-points, further k-points of its own for the field's response): 16 s on 16 vCPUs (AMD EPYC).", "pydefect, finite-size charge corrections, 26 runs: 2 to 6 s each on 4 vCPUs, summing to 73 s.", "Its runs, timed or not, include those on the perfect crystal, and the semilocal search for the defect's structures."]}}